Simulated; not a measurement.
{"formula": "LaPdCuSn2", "space_group": "P2_1/m", "property": "Mössbauer parameters", "of": {"nucleus": "119Sn"}, "method": {"name": "r²SCAN", "program": "dft", "known_error": "In our tests its isomer shifts missed 27 measured ones by 0.12 mm/s on average, and its splittings were typically a quarter off, and too large for tin(II)."}, "notes": ["The parameters are for atoms at rest. Velocities are for the γ ray of 23.87 keV. The splitting has the sign of eQVzz, for the excited level's tabulated quadrupole moment Q of −132 mb (Stone, IAEA, INDC(NDS)-0833, 2021). A site's number counts its element's sites in the structure's order.", "The isomer shift is against CaSnO₃ or SnO₂, from the density at the nucleus by a straight line that is fitted to the measured shifts of 27 sites. How well it ranks similar crystals hasn't been tested.", "Spin–orbit coupling is left out, which can move the gradients at and beside Sn. In our tests it moved some heavy elements' by next to nothing, and Bi's in Bi₂Se₃ by over half."], "structure": {"cell": {"a": 4.536, "b": 4.499, "c": 10.845, "beta": 91.06}, "sites": [["La", "2e", 0.2379, 0.25, 0.2375], ["Pd", "2e", 0.2529, 0.25, 0.6347], ["Cu", "2e", 0.7957, 0.25, 0.9999], ["Sn", "2e", 0.2842, 0.25, 0.8785], ["Sn", "2e", 0.7485, 0.25, 0.5006]], "relaxed_in": "r²SCAN", "starting_structure": "a calculated one from the Open Quantum Materials Database"}, "values": {"sites": {"Sn1": {"isomer_shift_mm_per_s": 1.74, "quadrupole_splitting_mm_per_s": -0.35, "Vzz_1e21_V_per_m2": 3.92, "asymmetry": 0.67, "Vzz_axis": "at 77° to its shortest bond (to Cu)"}, "Sn2": {"isomer_shift_mm_per_s": 1.78, "quadrupole_splitting_mm_per_s": 1.2, "Vzz_1e21_V_per_m2": -14.5, "asymmetry": 0.07, "Vzz_axis": "along c"}}, "mean_isomer_shift_mm_per_s": 1.76}, "ground_state": {"method": "r²SCAN", "program": "dft", "energy_above_hull_meV_per_atom": 0, "magnetic_order": "none"}, "notes_on_the_results": {"notes": ["By Löwdin's projections, Sn1's valence shell holds 1.44 s and 3.22 p electrons, of which the p orbital along the axis of Vzz holds 1.03 electrons, and the two across it 1.10 each on average; Sn2's valence shell holds 1.38 s and 2.79 p electrons, of which the p orbital along the axis of Vzz holds 1.08 electrons, and the two across it 0.85 each on average. These counts move charge from anions to cations, so they compare only between sites with like neighbours, and to about 0.03 electron. In our tests such counts followed large changes of a gradient, but not always those of about 10%. In a few test crystals an s electron was worth about +3.6 mm/s of shift, and a p electron −0.4."]}, "run_times": {"this_property": ["r²SCAN single point with electric field gradients, 2 runs (10 atoms): 27 s (800 k-points) and 50 s (1,800 k-points) on 16 vCPUs (AMD EPYC).", "r²SCAN single point (10 atoms, 384 k-points): 23 s on 16 vCPUs (AMD EPYC).", "Together these used 27 vCPU-minutes."]}}